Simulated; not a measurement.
{"formula": "Y3Cu2Zn", "space_group": "P4/mmm", "property": "electric field gradients and quadrupole couplings", "method": {"name": "r²SCAN", "program": "dft", "known_error": "In our tests on 74 crystals, 83 quadrupole couplings of various elements lay typically 10% from the measured ones, and within 25% four times in five, though small ones can be far off."}, "caution": "Some of these results are doubtful; see the notes after them.", "structure": {"cell": {"a": 3.492, "c": 10.508}, "sites": [["Y", "1a", 0, 0, 0], ["Y", "2g", 0, 0, 0.3273], ["Cu", "2h", 0.5, 0.5, 0.1664], ["Zn", "1d", 0.5, 0.5, 0.5]], "relaxed_in": "r²SCAN", "starting_structure": "a calculated one from the Alexandria database"}, "values": {"sites": null}, "ground_state": {"method": "r²SCAN", "program": "dft", "energy_above_hull_meV_per_atom": 13, "magnetic_order": "none"}, "notes_on_the_results": {"notes": ["The gradients are for atoms at rest. Vzz is the tensor's principal value of largest size, in 10²¹ V/m², and η its asymmetry. C_Q is the size of eQVzz/h, for ⁶³Cu, which has spin 3/2 and Q = −220 mb (Stone, IAEA, INDC(NDS)-0833, 2021). A site's number counts its element's sites in the structure's order. None is given as a value, since a gradient at Cu didn't settle.", "The gradient at Cu didn't settle, since its Vzz of about −0.08 changes by 0.06 on a coarser mesh of k-points.", "Vzz at other sites: Y1 −0.56, Y2 +0.25, Zn −0.46. Vzz at Y2 is unsure, since it changes much with the k-points.", "At another element's site that isn't called unsure, a coarser mesh of k-points may change the gradient by up to a quarter, or by 0.04 × 10²¹ V/m² where it is small."]}, "run_times": {"this_property": ["r²SCAN single point with electric field gradients (6 atoms, 3,240 k-points): 11 s on 16 vCPUs (AMD EPYC).", "r²SCAN single point with electric field gradients (6 atoms, 1,452 k-points): 37 s on 4 vCPUs (Intel Xeon).", "Together these used 5.4 vCPU-minutes."]}}